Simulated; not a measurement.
{"formula": "Ag6Au5In", "space_group": "Immm", "property": "optical response and colour of a metal", "method": {"name": "r²SCAN", "program": "dft", "known_error": "In our tests on 21 metals, its reflectance near 633 nm missed the measured one by 4 percentage points in the median, but by 19 to 28 in copper, TiN and AuAl₂, and in an earlier test by 38 in VN."}, "notes": ["The spectrum is that of independent particles, without local fields or spin–orbit coupling. The free electrons' damping isn't calculated, but taken as 0.1 eV. The transitions between bands are smeared by 0.1 eV, and their lifetimes, which would smooth peaks and dips, are left out.", "A reflectance is a flat surface's at normal incidence, and the colour is that of its mirror reflection in daylight. They and ε are means over polarisations. The film is free-standing and has that mean ε, and the sunlight is AM1.5G. The sphere is far smaller than the wavelength, and a value for a range is a mean over photon energy.", "r²SCAN puts the filled d bands of Ag and Au too high, so any transitions from them begin too low, in a true metal by some tenths of an eV.", "The lowest plasmon is taken as the first energy at which ε₁ rises through zero with an ε₂ under 2, or under 5 if that zero is sharp."], "structure": {"cell": {"a": 4.118, "b": 8.375, "c": 12.313}, "sites": [["Ag", "4g", 0, 0.2431, 0], ["Ag", "8l", 0, 0.2535, 0.3323], ["Au", "2b", 0, 0.5, 0.5], ["Au", "4i", 0, 0, 0.1684], ["Au", "4j", 0.5, 0, 0.3353], ["In", "2c", 0.5, 0.5, 0]], "relaxed_in": "r²SCAN", "starting_structure": "a calculated one from the Alexandria database"}, "values": {"unscreened_plasma_energy_of_free_electrons_eV": 7.92, "least_unscreened_plasma_energy_over_polarisations_eV": 7.09, "polarisation_of_plasmon_and_onset": "along a", "lowest_plasmon_eV": null, "interband_onset_eV": null, "reflectance_percent": {"450 nm": 65, "550 nm": 80, "633 nm": 87, "650 nm": 88}, "permittivity_at_633_nm": {"ε1": -16, "ε2": 5.3}, "interband_ε2": {"0.5 eV": 80, "0.75 eV": 26, "1 eV": 13, "1.25 eV": 10, "1.5 eV": 6.6, "2 eV": 4.5, "3 eV": 4.3, "5 eV": 4.1}, "plasmonic_quality_−ε1/ε2_at_633_nm": 3.1, "colour_CIELAB": {"L*": 92, "a*": 0, "b*": 12, "C*": 12}, "sunlight_absorbed_by_an_opaque_piece_percent": 16, "daylight_through_a_10_nm_film_percent": 45, "width_of_hyperbolic_range_eV": 0.0, "absorption_of_a_small_sphere_in_water_um2_per_um3": {"400 to 700 nm": 32, "700 to 1350 nm": 1.2}, "mean_interband_ε2_from_800_to_2500_nm": 21}, "ground_state": {"method": "r²SCAN", "program": "dft", "energy_above_hull_meV_per_atom": 12, "magnetic_order": "none"}, "notes_on_the_results": {"notes": ["The free electrons' plasma energy is 7.92 eV (8.4 along a, 7.1 along b and 8.2 along c). The plasmon is given for light polarised along a, where the crystal conducts best. That polarisation's ε₁ first rises through zero at 6.35 eV, but with an ε₂ of 3.1 that is too damped to count as a plasmon. With such a loss a zero counts only if its width is under a fifth of its energy, and this one's width is more than that energy. That polarisation has no plasmon up to 23 eV.", "Up to 8 eV, the mean ε₂ of the transitions between bands has a local peak of 5.1 at 3.9 eV. For light polarised along a, the ε₂ of the transitions between bands is already over 1 at 0.3 eV, the lowest energy that is looked at, so no onset is given.", "At 633 nm, depending on the polarisation, it reflects 89% along a, 83% along b and 89% along c, a contrast of 6 points.", "The absorption of a small sphere of it in water has no strong, clear peak between 0.5 and 5 eV, but rises to 95 μm² per μm³ by 5 eV. The sphere's plasmon needs ε₁ near −3.5 and a small ε₂.", "From 6.07 eV to 6.34 eV, ε₁ is negative for one polarisation and positive for another. But to count as hyperbolic it has to be larger in size than ε₂ in both, and no such range is 0.05 eV wide. Within that stretch it comes nearest at 6.17 eV, where ε is −0.11 + 3.1i along a, 0.12 + 3.1i along b and −0.09 + 3.1i along c."]}, "run_times": {"this_property": ["r²SCAN single point with independent-particle optics (12 atoms, 288 k-points, 72-point k-mesh for the optics, 177 bands, k·p interpolation between the k-points): 1.8 min on 4 vCPUs (AMD EPYC)."]}}